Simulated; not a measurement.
{"formula": "Ca3CuRhO6", "space_group": "C2/c", "property": "orbital make-up of the electronic states", "method": {"name": "r²SCAN, with Löwdin's projections of the states", "program": "our DFT code", "known_error": "In our tests on 61 crystals, our DFT code and VASP agreed within 0.05 eV on a centre and 1 point on a share nine times in ten, but another choice of orbitals often changes a share by 10 to 60% of itself, and typically moves a centre by 0.1 eV, or by 0.3 for an early metal's d and 0.7 for a metal's p."}, "notes": ["Our DFT code projects the states on free atoms' orbitals, made orthogonal by Löwdin's method, and our own script averages over energy, so counts and shares are approximate.", "A shell's centre is the mean energy of the middle 80% of its filled states, over all its element's atoms, and its marks are the means around their 10% and 90% points. Its count includes its share of the bonds, so a formally empty shell has one too.", "What a shell has below the lowest energy that is counted, as in the 2s bands of N, O and F, is left out, so its count can be short.", "Energies are from the valence-band top, and states are counted down to −12 eV. A shell may have gaps between its marks, so its centre is a mean and needn't be a level. Weight in a distant band can pull a mark far out, and the centre too.", "The shares of the highest filled and the lowest empty state are means over any states that are degenerate with them. Those within 0.3 eV can differ, since a flatter band nearby can outweigh that state.", "The rest of the states lies in shells that aren't named, such as most elements' outer s, or in no orbital, as between the atoms. Most metals' empty p shells aren't projected on, so their neighbours' counts and shares take in part of that weight.", "The empty d shell of Ca is projected on for the shares, and not for the counts.", "The d shell of Ca is wide enough to take in part of the neighbours' states, so its weight in the filled states can be too high.", "The remaining notes are on the crystal's structure and ground state.", "r²SCAN binds monovalent Cu in oxides too weakly against divalent Cu and the metal, by about 0.1 eV for each Cu atom in our test against measurement. So it makes Cu₂O unstable against CuO and Cu, though the real one is stable.", "r²SCAN can choose the wrong magnetic order, or give one to a crystal that really has none."], "caution": "The crystal's structure or ground state is in some doubt; see the notes after the results.", "structure": {"cell": {"a": 8.927, "b": 9.236, "c": 6.451, "beta": 90.76}, "sites": [["Ca", "4e", 0, 0.1015, 0.25], ["Ca", "8f", 0.1891, 0.4242, 0.3769], ["Cu", "4e", 0, 0.688, 0.25], ["Rh", "4c", 0.25, 0.25, 0], ["O", "8f", 0.0538, 0.3461, 0.0433], ["O", "8f", 0.142, 0.0686, 0.9337], ["O", "8f", 0.2153, 0.3171, 0.7051]], "relaxed_in": "r²SCAN", "starting_structure": "a measured one from the Crystallography Open Database"}, "values": {"filled_shells": {"Cu 3d": {"electrons_per_atom": 9.2, "centre_eV": -2.84, "lower_mark_eV": -5.2, "upper_mark_eV": -1.3}, "Rh 4d": {"electrons_per_atom": 7.0, "centre_eV": -3.52, "lower_mark_eV": -6.0, "upper_mark_eV": -0.3}, "O 2p": {"electrons_per_atom": 5.2, "centre_eV": -3.28, "lower_mark_eV": -5.6, "upper_mark_eV": -1.1}}, "shares_within_0.3_eV_of_the_valence_band_top_percent": {"Rh 4d": 44, "O 2p": 44, "Cu 3d": 6, "Ca 3d": 3, "the rest": 3}, "shares_within_0.3_eV_of_the_conduction_band_bottom_percent": {"Rh 4d": 51, "O 2p": 41, "Ca 3d": 3, "Cu 3d": 3, "the rest": 3}, "shares_of_the_highest_filled_state_percent": {"Rh 4d": 47, "O 2p": 47, "Ca 3d": 3, "Cu 3d": 2, "the rest": 1}, "shares_of_the_lowest_empty_state_percent": {"Rh 4d": 48, "O 2p": 41, "Cu 3d": 4, "Ca 3d": 4, "the rest": 3}}, "ground_state": {"method": "r²SCAN", "program": "our DFT code", "energy_above_hull_meV_per_atom": 20, "magnetic_order": "ferrimagnetic"}, "notes_on_the_results": {"notes": ["The remaining notes are on the crystal's structure and ground state.", "Without a U, the gap in r²SCAN of a compound with moments on an open d shell can be several times too narrow.", "The ground state leaves out spin–orbit coupling, which is strong on Rh, and can change or remove the moments, and with them the order and any gap."]}, "run_times": {"this_property": ["Our DFT code, r²SCAN single point with density of states, 2 runs (22 atoms, 5×5×5 k-mesh, 9×9×9 k-mesh for the density of states, spin-polarised): 95 to 99 s each on 16 vCPUs (AMD EPYC).", "Of these, the runs added for the analysis of the shells (methods run: r²SCAN) used 25 vCPU-minutes.", "Of these, the runs added for the analysis of the band edges (methods run: r²SCAN) used 26 vCPU-minutes.", "A calculation may also rest on runs that weren't added for it."]}}